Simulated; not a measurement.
{"material": "amorphous SiO₂/largely crystalline HfO₂ with an oxide layer of 75% Tb and 25% Mg", "family": "dipole layers between amorphous silica and largely crystalline hafnia", "design": {"dopant": "Tb", "codopant": "Mg", "share": 25}, "added_cations_1e14_per_cm2": {"Mg": 1.81, "Tb": 5.44}, "method": "Learned potentials made this structure. NEP89 quenched the two films, and PET-MAD relaxed them, and then, with every mass set to 25 u, melted the middle of the stack at 5000 K, held it at 3200 K for 4.5 ps, cooled it to 1400 K in 9 ps and then to 100 K, and relaxed it. r²SCAN in our DFT code at 500 eV (PAW, Γ point, dipole correction) then relaxed it for up to 12 steps, towards 0.12 eV/Å. Atoms tagged 0 stayed where the potentials put them, and those tagged 2 moved as one body. The undoped stacks' and crystalline oxides' values were calculated beforehand in our DFT code, with the same PAW files. A threshold shift is the vacuum step of a blank, which is the same stack with a layer of HfO₂, less this stack's. The learned potential is poor for open 4f shells, so it melted Y in place of Tb, and only the DFT relaxation tells the two apart. There Tb is trivalent, with its 4f electrons held in the core, so their levels are left out of the gap.", "check_against_measurements": "This method missed its check: for six elements, differences between mean shifts were 0.32 V off, where 0.25 was allowed and predicting no change gives 0.44. That supports a large change's direction, and not its size. The other quantities are unchecked. No measured shift was compared for Tb.", "limits": "There is no silicon channel, gate metal or fixed charge, and the layer was put at the interface by hand. The potentials have no explicit long-range electrostatics. PET-MAD's energies favour large dipoles more than r²SCAN's do, so it probably exaggerates differences between layers. The slab's free faces can set its gap. The melt's height is fixed by an assumed volume for each oxide, which the added thickness mostly repeats.", "note": "This is one small glass. Its step scatters from glass to glass by 0.6 to 1.2 V, depending on the layer, so only the mean of many is a prediction. A state's shares are as our DFT code divides it among the atoms, and another division would give other shares.", "caution": "Some of these results are doubtful; see the notes after them.", "zero_of_the_shifts": "The blank only adds HfO₂ to HfO₂, which should shift nothing, yet its vacuum step lies 0.26 ± 0.05 V from that of the stack with no layer, for an unknown cause. So the zero of these shifts is unsure by about that much, and those from the blank were mostly more negative than the measured ones.", "threshold_shift_of_all_cells_V": {"mean": -0.389, "standard_error": 0.071, "cells": 128, "mean_from_the_stack_with_no_layer": -0.124}, "r2SCAN": {"vacuum_step_hafnia_less_silica_eV": -0.999, "slab_gap_eV": 4.404, "highest_filled_state_shares": {"O": 0.94, "Si": 0.0, "Hf": 0.02, "Tb": 0.03, "Mg": 0.0}, "lowest_empty_state_shares": {"O": 0.54, "Si": 0.02, "Hf": 0.28, "Tb": 0.14, "Mg": 0.02}, "threshold_shift_V": 0.049, "largest_force_left_eV_per_angstrom": 0.088, "dopants": {"Mg": {"effective_coordination_number": 4.23, "oxygen_bond_angstrom": 2.017, "share_of_its_oxygens_on_Si": 0.62, "share_of_its_oxygens_on_Hf": 0.38}, "Tb": {"effective_coordination_number": 5.01, "oxygen_bond_angstrom": 2.272, "share_of_its_oxygens_on_Si": 0.26, "share_of_its_oxygens_on_Hf": 0.81}}, "Si_O_Si_bridges": 43, "oxygens_on_one_Si": 10, "O_O_bonds": 0}, "structure_from_the_learned_potentials": {"cell_angstrom": [10.5, 10.5, 29.0], "elements": "O O O O Si O O Si O O O Si O O Si O O Si O O O O O O O O O O Si O Si O Si O O Si O Si O O O O Si O Si O O Si O O Si Si Si O O Si O O O O O Si Si O Si Si O Si Si Si O O O O O O O O O O Hf Hf Hf Hf Hf O Hf O O Hf Hf O O O O O O O O Hf O O O Hf Hf O Hf O O Hf Hf O Hf O O Hf O O O O O O Hf O O Hf Hf Hf O O Hf Hf Hf O Hf O O O O O O O O O O O O Tb O O Mg O Tb Tb O Mg Tb Tb Tb O O O O", "tags": "0100001010110000100011001011011001110111011010101010100011111110001101102121212122212111221212222211221212211112222121111221121121112222111112211111111111111111111", "positions_angstrom": [[1.927, 1.31, 7.701], [8.624, 10.271, 12.792], [3.949, 4.829, 5.93], [0.362, 1.265, 5.58], [1.901, 1.433, 6.068], [4.692, 8.739, 5.445], [8.725, 4.943, 11.883], [2.369, 4.428, 6.059], [1.692, 2.048, 15.952], [0.579, 6.617, 7.503], [2.458, 6.85, 10.361], [7.606, 5.817, 11.106], [9.398, 4.539, 7.28], [5.057, 4.369, 8.13], [8.849, 8.543, 6.125], [2.846, 0.21, 5.553], [0.095, 0.306, 14.95], [0.757, 1.27, 8.817], [10.086, 7.746, 5.404], [2.122, 8.178, 5.924], [7.246, 0.997, 10.949], [0.548, 6.101, 11.948], [7.41, 8.107, 5.492], [7.438, 3.297, 8.506], [5.373, 2.625, 10.074], [5.612, 6.641, 6.739], [4.728, 7.966, 9.611], [0.806, 9.197, 12.35], [5.364, 5.053, 6.699], [0.172, 3.295, 12.168], [5.628, 1.111, 10.631], [6.166, 9.104, 7.564], [8.04, 3.655, 7.029], [2.786, 3.467, 11.811], [0.316, 5.221, 9.614], [9.037, 8.07, 9.335], [9.86, 1.13, 8.012], [1.51, 10.123, 11.282], [4.832, 1.004, 11.989], [1.018, 2.505, 9.849], [2.357, 2.89, 5.506], [8.603, 9.423, 10.104], [10.23, 4.819, 12.519], [6.804, 4.389, 6.218], [1.488, 2.641, 11.424], [1.598, 4.3, 7.515], [1.714, 1.101, 12.047], [5.981, 8.136, 6.256], [2.938, 9.422, 10.89], [1.528, 5.65, 5.305], [5.931, 7.903, 12.516], [9.491, 1.085, 6.425], [6.089, 3.802, 9.261], [8.904, 10.156, 5.974], [3.611, 9.394, 7.751], [0.962, 7.053, 5.986], [5.598, 8.285, 16.567], [0.05, 7.788, 9.846], [8.154, 6.825, 9.95], [0.844, 10.487, 9.828], [6.492, 4.89, 10.395], [7.839, 10.05, 11.386], [3.572, 7.95, 10.765], [8.875, 8.168, 7.699], [4.966, 9.235, 8.642], [0.256, 5.11, 8.018], [4.387, 7.592, 12.132], [0.256, 1.35, 16.195], [3.306, 9.262, 6.152], [0.876, 6.536, 10.434], [5.251, 0.084, 9.452], [8.444, 2.309, 6.205], [2.462, 6.61, 23.633], [2.393, 5.964, 19.887], [2.457, 1.361, 23.636], [5.951, 0.137, 19.958], [5.959, 9.05, 23.692], [5.918, 5.451, 20.09], [4.206, 1.4, 21.682], [4.989, 0.336, 17.231], [9.46, 5.239, 22.162], [4.21, 2.653, 23.266], [0.711, 7.902, 23.264], [0.024, 6.156, 15.645], [7.708, 7.903, 23.263], [2.294, 0.331, 19.99], [0.771, 1.541, 19.52], [8.004, 8.059, 17.776], [7.709, 1.403, 21.681], [0.71, 2.652, 23.264], [9.56, 9.334, 18.401], [2.46, 9.051, 23.695], [0.702, 7.979, 17.885], [0.711, 4.124, 21.876], [0.706, 1.402, 21.68], [2.46, 3.802, 23.693], [9.458, 6.607, 23.634], [7.707, 6.652, 21.679], [6.988, 3.146, 17.016], [5.07, 9.777, 15.23], [5.958, 6.609, 23.634], [9.46, 3.798, 23.687], [4.337, 5.622, 17.943], [2.462, 10.489, 22.167], [4.308, 6.806, 19.602], [5.959, 1.36, 23.636], [5.959, 5.239, 22.163], [6.77, 0.427, 15.299], [9.434, 5.406, 20.066], [7.801, 6.741, 19.595], [7.707, 1.453, 19.582], [7.709, 9.376, 21.876], [5.96, 10.489, 22.166], [9.46, 9.047, 23.687], [5.96, 3.801, 23.69], [8.882, 3.971, 17.361], [4.207, 6.65, 21.677], [7.823, 0.032, 18.123], [3.897, 8.483, 18.663], [6.492, 2.774, 14.129], [0.104, 5.188, 17.621], [4.209, 4.124, 21.876], [4.209, 7.901, 23.264], [6.053, 8.299, 14.083], [6.141, 2.717, 19.661], [7.71, 2.653, 23.264], [6.082, 9.353, 18.26], [0.503, 6.462, 19.378], [4.21, 9.374, 21.877], [2.046, 2.797, 18.819], [5.459, 2.213, 15.89], [5.829, 4.234, 18.405], [9.461, 10.489, 22.164], [0.713, 9.375, 21.877], [2.46, 5.238, 22.163], [7.709, 4.125, 21.875], [7.544, 5.336, 18.176], [9.254, 2.659, 18.963], [0.242, 0.534, 17.66], [9.531, 0.167, 20.019], [6.154, 7.91, 19.686], [9.46, 1.357, 23.636], [0.708, 6.65, 21.679], [9.526, 7.929, 19.825], [4.135, 3.594, 15.184], [4.203, 1.062, 14.599], [9.51, 2.417, 16.052], [2.694, 3.985, 16.815], [6.552, 9.079, 11.622], [2.025, 6.07, 15.982], [10.078, 9.289, 13.765], [6.854, 6.583, 12.331], [2.798, 7.897, 16.881], [4.466, 2.824, 13.035], [4.448, 2.918, 17.645], [2.279, 0.54, 14.623], [4.123, 1.424, 19.295], [7.495, 7.304, 15.724], [8.195, 1.529, 14.2], [3.066, 9.321, 15.334], [9.581, 7.853, 15.071], [8.609, 5.448, 15.906], [10.431, 4.968, 14.102]]}, "structure_after_r2SCAN": {"cell_angstrom": [10.5, 10.5, 29.0], "elements": "O O O O Si O O Si O O O Si O O Si O O Si O O O O O O O O O O Si O Si O Si O O Si O Si O O O O Si O Si O O Si O O Si Si Si O O Si O O O O O Si Si O Si Si O Si Si Si O O O O O O O O O O Hf Hf Hf Hf Hf O Hf O O Hf Hf O O O O O O O O Hf O O O Hf Hf O Hf O O Hf Hf O Hf O O Hf O O O O O O Hf O O Hf Hf Hf O O Hf Hf Hf O Hf O O O O O O O O O O O O Tb O O Mg O Tb Tb O Mg Tb Tb Tb O O O O", "tags": "0100001010110000100011001011011001110111011010101010100011111110001101102121212122212111221212222211221212211112222121111221121121112222111112211111111111111111111", "positions_angstrom": [[1.927, 1.31, 7.701], [8.338, 10.268, 12.695], [3.949, 4.829, 5.93], [0.362, 1.265, 5.58], [1.901, 1.433, 6.068], [4.692, 8.739, 5.445], [8.653, 4.969, 11.849], [2.369, 4.428, 6.059], [1.242, 2.237, 15.634], [0.579, 6.617, 7.503], [2.383, 6.82, 10.292], [7.552, 5.86, 11.088], [9.398, 4.539, 7.28], [5.057, 4.369, 8.13], [8.849, 8.543, 6.125], [2.846, 0.21, 5.553], [-0.402, 0.511, 14.705], [0.757, 1.27, 8.817], [10.086, 7.746, 5.404], [2.122, 8.178, 5.924], [7.177, 1.026, 10.797], [0.504, 6.071, 11.956], [7.41, 8.107, 5.492], [7.438, 3.297, 8.506], [5.306, 2.678, 10.08], [5.612, 6.641, 6.739], [4.652, 7.964, 9.575], [0.618, 9.318, 12.353], [5.364, 5.053, 6.699], [0.045, 3.285, 12.179], [5.552, 1.144, 10.581], [6.166, 9.104, 7.564], [8.04, 3.655, 7.029], [2.596, 3.604, 11.612], [0.258, 5.206, 9.61], [9.006, 8.074, 9.323], [9.86, 1.13, 8.012], [1.438, 10.138, 11.292], [4.822, 1.02, 11.976], [0.869, 2.52, 9.822], [2.357, 2.89, 5.506], [8.574, 9.455, 10.032], [10.131, 4.821, 12.529], [6.804, 4.389, 6.218], [1.338, 2.69, 11.372], [1.598, 4.3, 7.515], [1.645, 1.16, 12.032], [5.981, 8.136, 6.256], [2.856, 9.372, 10.994], [1.528, 5.65, 5.305], [5.827, 7.949, 12.358], [9.491, 1.085, 6.425], [6.085, 3.816, 9.258], [8.904, 10.156, 5.974], [3.611, 9.394, 7.751], [0.962, 7.053, 5.986], [4.944, 8.485, 16.248], [-0.004, 7.778, 9.879], [8.093, 6.849, 9.918], [0.876, 10.487, 9.805], [6.444, 4.919, 10.39], [7.699, 10.057, 11.244], [3.484, 7.914, 10.714], [8.875, 8.168, 7.699], [4.966, 9.235, 8.642], [0.256, 5.11, 8.018], [4.32, 7.454, 12.029], [-0.19, 1.561, 15.929], [3.306, 9.262, 6.152], [0.811, 6.505, 10.44], [5.148, 0.13, 9.403], [8.444, 2.309, 6.205], [1.814, 6.863, 23.29], [1.775, 6.208, 19.573], [1.81, 1.613, 23.293], [5.343, 0.379, 19.604], [5.311, 9.303, 23.348], [5.323, 5.708, 19.755], [3.558, 1.653, 21.338], [4.418, 0.552, 16.89], [8.812, 5.492, 21.818], [3.562, 2.906, 22.922], [0.063, 8.155, 22.92], [-0.446, 6.346, 15.512], [7.06, 8.156, 22.92], [1.65, 0.562, 19.681], [0.146, 1.814, 19.211], [7.394, 8.306, 17.472], [7.061, 1.656, 21.338], [0.062, 2.905, 22.921], [8.963, 9.582, 18.093], [1.812, 9.303, 23.352], [0.096, 8.172, 17.548], [0.063, 4.377, 21.532], [0.058, 1.654, 21.336], [1.812, 4.054, 23.35], [8.81, 6.86, 23.29], [7.059, 6.905, 21.335], [6.522, 3.159, 17.007], [4.617, 9.973, 14.856], [5.31, 6.862, 23.29], [8.812, 4.051, 23.343], [3.75, 5.837, 17.638], [1.814, 10.742, 21.823], [3.69, 7.046, 19.267], [5.311, 1.613, 23.293], [5.311, 5.492, 21.819], [6.302, 0.588, 15.081], [8.776, 5.655, 19.704], [7.181, 6.986, 19.244], [7.069, 1.738, 19.21], [7.061, 9.628, 21.532], [5.312, 10.742, 21.822], [8.812, 9.3, 23.344], [5.312, 4.053, 23.347], [8.335, 4.16, 17.089], [3.559, 6.903, 21.333], [7.23, 0.27, 17.796], [3.295, 8.754, 18.38], [6.203, 2.986, 14.044], [-0.451, 5.396, 17.392], [3.561, 4.376, 21.533], [3.561, 8.154, 22.92], [5.817, 8.503, 13.867], [5.484, 2.984, 19.458], [7.062, 2.906, 22.921], [5.49, 9.583, 17.935], [-0.102, 6.716, 19.07], [3.562, 9.626, 21.534], [1.45, 3.011, 18.459], [5.013, 2.369, 15.692], [5.242, 4.452, 18.143], [8.813, 10.741, 21.82], [0.065, 9.628, 21.534], [1.812, 5.491, 21.82], [7.061, 4.378, 21.531], [6.885, 5.636, 17.711], [8.72, 2.898, 18.733], [-0.276, 0.747, 17.376], [8.894, 0.414, 19.685], [5.537, 8.143, 19.352], [8.812, 1.609, 23.293], [0.061, 6.902, 21.336], [8.9, 8.182, 19.505], [3.794, 3.83, 14.902], [3.794, 1.328, 14.329], [9.047, 2.617, 15.825], [2.217, 4.22, 16.428], [6.402, 9.066, 11.357], [1.55, 6.338, 15.747], [9.757, 9.368, 13.667], [6.838, 6.677, 12.31], [2.313, 8.205, 16.522], [4.303, 3.004, 12.812], [3.911, 3.131, 17.349], [1.845, 0.817, 14.227], [3.483, 1.627, 18.971], [6.949, 7.345, 15.534], [7.824, 1.6, 14.011], [2.604, 9.57, 14.893], [9.064, 7.984, 14.899], [8.158, 5.503, 15.555], [10.253, 4.977, 14.107]]}, "notes_on_the_results": {"known_limit": "Where our DFT code holds a lanthanide's 4f shell in the core, it uses pslibrary's PAW files with an added f projector. That projector was set by agreement with VASP, so a repeat in VASP isn't wholly independent. "}, "run_times": ["melt and quench of 2 cells with the learned potential PET-MAD, 64 runs (163 atoms): 2,876 to 5,284 s each on 4 vCPUs (AMD EPYC, Intel Xeon).", "r²SCAN relaxation in our DFT code, 128 runs (163 atoms): 132 to 1,214 s each on 16 vCPUs (AMD EPYC, Intel Xeon).", "HSE06 single point in our DFT code, 4 runs (163 atoms): 536 to 1,090 s each on 16 vCPUs (AMD EPYC, Intel Xeon)."]}